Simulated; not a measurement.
{"formula": "Na2FeOsO6", "space_group": "C2/m", "property": "magnetocrystalline anisotropy and orbital moments", "method": {"name": "r²SCAN with spin–orbit coupling, by second variation with a local stand-in for r²SCAN's exchange–correlation kernel in the spins' response", "program": "dft", "known_error": "On 20 ferromagnetic metals in our tests, given their measured structures and orders, it had the measured easy direction for 15 and the anisotropy constant within a factor of two for 10, but another order can reverse its sign."}, "notes": ["The finest k-mesh has 2,744 points, with 71 empty bands and a smearing of 0.1 eV.", "An element's sites are numbered as they come in the structure.", "The remaining notes are on the crystal's structure and ground state.", "The magnetic orders were compared without spin–orbit coupling, which is strong on Os, and can change which is lowest.", "r²SCAN+U can choose the wrong magnetic order, or give one to a crystal that really has none."], "caution": "The crystal's structure or ground state is in some doubt; see the notes after the results.", "structure": {"cell": {"a": 9.24, "b": 5.409, "c": 5.377, "beta": 125.36}, "sites": [["Na", "4i", 0.2493, 0, 0.7383], ["Fe", "2a", 0, 0, 0], ["Os", "2d", 0, 0.5, 0.5], ["O", "4i", 0.259, 0, 0.1787], ["O", "8j", 0.042, 0.257, 0.3016]], "relaxed_in": "r²SCAN+U (U = 2.5 eV on Fe)", "starting_structure": "a calculated one from the Alexandria database"}, "values": {"anisotropy_constant_MJ_per_m3": null}, "ground_state": {"method": "r²SCAN+U", "program": "dft", "energy_above_hull_meV_per_atom": 13, "magnetic_order": "ferrimagnetic"}, "notes_on_the_results": {"notes": ["None of the figures below is given as a value, since it is an oxide or a halide that comes out as a metal, which is often false and then spoils the anisotropy.", "Spin–orbit coupling is added to the collinear state by second variation. In r²SCAN the spin moments within atomic spheres are Fe 3.79, Os −0.32, O1 0.09, O2 0.08 μB. This calculation leaves out the U, so its moments and gap differ from the ground state's. The net spin moment gives μ₀M = 0.43 T. The magnetic atoms are taken to be those of Fe.", "The easiest direction comes out as b. Spins along [0.53 0 1] cost 0.109 meV per magnetic atom more, and along [−0.84 0 1], the hardest, 1.174. The barrier between the first two is K = 0.159 MJ/m³, to within about 0.263 from the k-points and their smearing.", "Orbital moments within atomic spheres, in second variation, with the spins along b and then along [0.53 0 1], and positive where parallel to the atom's spin: Fe 0.047 and 0.042; Os −0.099 and −0.090; O1 −0.004 and 0.012; O2 0.006 and −0.003 μB.", "The remaining notes are on the crystal's structure and ground state.", "The crystal comes out as a metal with its U, which suits insulators: a U favours moments, and an order of charges or orbitals that would open a gap can be missed."]}, "run_times": {"this_property": ["r²SCAN single point with force-theorem magnetic anisotropy, 2 runs (10 atoms, 7×7×7 k-mesh, spin-polarised): 35 s and 51 s (14×14×14 k-mesh for the non-self-consistent bands) on 16 vCPUs.", "pymatgen, Ewald sums of magnetic dipoles: 2 s on 4 vCPUs (Intel Xeon).", "Together these used 23 vCPU-minutes."]}}